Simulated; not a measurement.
{"film": "amorphous In–Ga oxide (In:Ga = 1:1)", "defect": "one added H", "method": "Plane-wave PAW DFT in VASP 6.6.1, with the potentials In_d, Ga_d_GW, Zn, O and H, at 450 eV, in a periodic amorphous cell of about 72 metal atoms, made self-consistent at the one k-point (¼, ¼, ¼). Each run begins with a rough one in PBEsol, which in a charged cell gives a BRMIX warning, as it starts from neutral atoms. Every run is a single point at a structure that r²SCAN relaxed in our DFT code, in a cell that a learned potential had quenched. A defect's structure is a minimum from a search about one site. It needn't be the lowest there, nor its charge the stable one. The cell has one defect for about 100 O, and a uniform background cancels any charge. Its O are matched to the perfect film's by the least movement, which also names any vacant site, and a distance from the defect is from the nearest of that site and its H. r²SCAN and LAK are meta-GGAs, and HSE06 is a screened hybrid. A shift is a core electron's binding energy, as XPS sees it, less its element's mean in the perfect cell. An initial-state shift has no hole, and is that of the depth of r²SCAN's 1s level, for the metals too. A shift with the hole comes from the cost in total energy of taking an electron from one atom's O 1s, In 3d, Ga 2p or Zn 2p shell and out of the cell, while the valence electrons relax, without spin, and the atoms and the other core electrons are held. That cost less the 1s level's depth is set against its mean over eight O, or two atoms of that metal, drawn at random from the perfect cell, and the difference is added to the initial-state shift. A defect's cell is aligned with the perfect one on the levels of the half of the atoms that lie furthest from the defect. The atoms described are any hydroxyl's O, the nearest metal to any H on metal and, where electrons are trapped, the nearby metal or pair of metals whose spheres gain most s electrons in r²SCAN. Beside an H, those must also match the metals that hold the electrons in our DFT code. If that leaves no O or no metal, the most changed one is added, which is that within 4 Å whose 1s level the defect moves most, up or down. In, Ga and Zn count as bonded to O within 2.65, 2.35 and 2.5 Å, and to H within 2.45, 2.2 and 2.25, and H to O within 1.3.", "film's_making": "The film is modelled by 8 cubic, periodic and stoichiometric cells of 180 atoms, with no surface and no hydrogen of their own. A learned potential cooled each from a melt, at 10 K/ps from 1,900 to 700 K, at no pressure. r²SCAN relaxed the cells to zero pressure, though a cube keeps a shear stress of about 1 GPa, and aged them: it put a vacancy (neutral, and +2) or a proton at each O, or a hydride beside each metal atom, relaxed, undid that and relaxed again, and kept any form that was over 0.04 eV lower with no O–O or metal–metal bond. A wider search can still find lower ones. A sputtered or ALD film isn't made so, and its structure may differ.", "known_errors": "An initial-state shift can have the wrong sign beside a defect: in our first 450 or so defects, r²SCAN's hole added 0.4 to 1.0 eV at a hydroxyl, and took 0.3 to 1.0 eV from a metal with trapped electrons, 0.2 ± 0.1 from a hydride's metal and 0.1 ± 0.2 from an O beside a vacancy. Beside a charged defect that was alone, with no free carriers, the shifts would be roughly 0.2 eV higher for each positive charge and lower for each negative one, which can be 100% of them, and that isn't added. The few drawn atoms leave the zero of the shifts with a hole unsure by about 0.04 eV, or 8% of a shift of 0.5 eV. In five defects' cells, a cutoff of 600 eV or four k-points moved r²SCAN's shifts by at most 0.01 eV, or 2% of their mean size. Between gases, such shifts were within about 5% of those of PySCF with all electrons, though each metal had only two or three gases. No larger cell was tried, and no second code has repeated a film.", "lab_check": "Against hydroxyls' measured O 1s shifts in eight crystalline hydroxides and oxyhydroxides, r²SCAN's were 14% (0.16 eV) off on average, mostly too small, which passes our bar of 25%. LAK's and HSE06's were 12% off. In amorphous InGaZnO₄, ZnGa₂O₄ and ZnAl₂O₄, seven separations of O 1s from a metal's line, less the same in that metal's own oxide, were 92% (0.23 eV) off in r²SCAN, which misses that bar, though the sources themselves scatter by 0.1 to 0.3 eV. The shifts of metal–metal bonds in GaSe and InSe had the right sign and were 33% too small, but are too few for a test. No shift at a vacancy or a hydride was checked.", "series": "XPS shifts: added H atoms in amorphous In–Ga oxide (In:Ga = 1:1)", "cell": {"name": "cell 6, site 79", "atoms_with_no_defect": "In36 Ga36 O108", "side_Å": 13.23, "film's_density_g/cm³": 6.02}, "charge": "−1", "hydrogen_is": "a hydroxyl", "atoms_within_4_Å_of_the_defect_or_described_below,_by_their_numbers_in_this_cell,_xyz_in_Å": "H 180: 0.00 0.00 0.00; O 118: -0.56 0.05 0.80; O 167: 1.56 0.19 -1.44; O 96: -0.79 -1.30 -1.74; Ga 62: -2.42 -0.80 0.47; O 89: 1.44 -2.18 0.66; In 4: 0.34 -1.51 2.24; In 8: -1.41 2.03 1.42; O 79: -2.65 1.08 -0.34; In 15: -1.74 0.83 -2.18; Ga 55: 0.65 -0.78 -2.74; O 164: -1.48 -2.32 1.11; O 138: -0.14 2.45 -1.73; O 74: 0.68 2.44 1.70; In 6: -0.25 -3.01 -0.52; Ga 56: 1.64 2.07 -1.55; In 12: 3.28 -0.07 -0.21; O 174: 0.67 0.08 3.46; O 121: 2.99 2.08 -0.39; Ga 63: 1.82 1.47 2.83; O 109: 3.10 0.47 1.94; O 166: -0.39 0.49 -3.78; O 117: -3.60 -1.54 -0.83; In 34: -2.54 1.12 3.80", "about_this_form": ["Its H is bonded as at charge +1, and metals nearby trap the two further electrons. Except in Ga-rich films with no In, such forms nearly always lie over their site's form at +1 in HSE06, even with the Fermi level at the conduction edge."], "atoms": [{"line": "O 1s of atom 118", "is": "a hydroxyl's O", "neighbours_(and_how_many_O_each_metal_has)": "Ga at 2.06 Å (5 O), In at 2.24 Å (4 O), In at 2.30 Å (5 O); H at 0.977 Å", "from_the_defect_Å": 0.98, "in_the_perfect_film": "Ga at 1.92 Å (5 O), In at 2.08 Å (5 O), In at 2.10 Å (5 O)", "moved_from_there_Å": 1.74, "initial-state_shift_in_r²SCAN_eV": 0.75, "of_which_the_change_from_the_perfect_film_eV": 0.88, "shift_with_the_hole_eV": {"r²SCAN": 1.21, "LAK": 1.32, "HSE06": 1.2}}, {"line": "In 3d of atom 8", "is": "a metal with a share of the trapped electrons", "neighbours": "O at 2.13, 2.14, 2.24 and 2.35 Å; nearest metal In at 2.79 Å", "from_the_defect_Å": 2.84, "in_the_perfect_film": "O at 2.07, 2.08, 2.08, 2.17 and 2.17 Å; nearest metal Ga at 3.08 Å", "moved_from_there_Å": 0.91, "s_electrons_gained_in_r²SCAN": 0.14, "initial-state_shift_in_r²SCAN_eV": 0.28, "of_which_the_change_from_the_perfect_film_eV": 0.19, "shift_with_the_hole_eV": {"r²SCAN": -0.26, "LAK": -0.26, "HSE06": -0.29}}, {"line": "In 3d of atom 34", "is": "a metal with a share of the trapped electrons", "neighbours": "O at 2.09, 2.11, 2.16 and 2.56 Å; nearest metal In at 2.79 Å", "from_the_defect_Å": 4.7, "in_the_perfect_film": "O at 2.05, 2.06, 2.11, 2.14 and 2.38 Å; nearest metal Ga at 3.15 Å", "moved_from_there_Å": 0.14, "s_electrons_gained_in_r²SCAN": 0.1, "initial-state_shift_in_r²SCAN_eV": 0.21, "of_which_the_change_from_the_perfect_film_eV": 0.23, "shift_with_the_hole_eV": {"r²SCAN": -0.3, "LAK": -0.33, "HSE06": -0.33}}], "other_atoms_within_4_Å": {"columns": "the atom (and its neighbours), its distance from the defect in Å, its initial-state shift in r²SCAN, and the change in that from the perfect film, in eV", "rows": ["O 167 (InGa2) 2.13 0.09 0.04", "O 96 (In2Ga) 2.31 -0.10 -0.20", "Ga 62 (5 O) 2.59 0.27 0.23", "O 89 (In3) 2.70 -0.41 0.02", "In 4 (5 O, was 4 O) 2.72 0.09 0.03", "O 79 (In3Ga) 2.89 0.48 -0.27", "In 15 (6 O, was 5 O) 2.91 0.42 0.18", "Ga 55 (4 O) 2.92 0.16 0.20", "O 164 (In3Ga, was In2Ga) 2.97 -0.12 -0.08", "O 138 (In3Ga, was In2Ga) 3.01 0.37 0.18", "O 74 (InGa2) 3.05 0.16 -0.13", "In 6 (6 O) 3.06 -0.28 0.25", "Ga 56 (4 O) 3.06 0.29 0.16", "In 12 (6 O) 3.29 -0.03 -0.08", "O 174 (In2Ga) 3.52 -0.24 0.03", "O 121 (In2Ga) 3.67 -0.44 0.09", "Ga 63 (4 O) 3.67 0.00 -0.02", "O 109 (InGa2) 3.69 0.14 0.02", "O 166 (In3Ga) 3.83 0.36 0.01", "O 117 (InGa2, was In2Ga2) 4.00 0.07 -0.24"]}, "initial-state_shifts_in_r²SCAN_of_the_cell's_107_O_other_than_a_hydroxyl's": {"mean_change_from_the_perfect_film_of_the_12_within_4_Å_eV": -0.04, "greatest_eV": {"here": 1.05, "at_the_same_sites_in_the_perfect_film": 1.15}, "number_over_+0.8_eV": {"here": 1, "at_the_same_sites_in_the_perfect_film": 1}}, "rough_addition_to_the_shifts_beside_the_defect_if_it_were_alone,_with_no_background_or_free_carriers,_as_a_point_charge_in_the_film's_calculated_static_permittivity_eV": -0.2, "mean_seconds_for_one_hole_on_16_vCPUs,_with_the_last_two_starting_from_r²SCAN's_orbitals": {"the start in PBEsol": 301, "r²SCAN": 530, "LAK": 744, "HSE06": 3563}, "run_times": ["r²SCAN ground state, with core levels and field gradients, in VASP, 2 runs (180 to 181 atoms): 664 to 925 s each on 16 vCPUs (AMD EPYC).", "single points with a core hole in r²SCAN, then LAK, then HSE06, in VASP, 3 runs (181 atoms): 4,545 to 5,551 s each on 16 vCPUs (AMD EPYC).", "LAK ground state, with core levels and field gradients, in VASP (181 atoms): 754 s on 16 vCPUs (Intel Xeon).", "HSE06 ground state, with core levels and field gradients, in VASP (181 atoms): 3,694 s on 16 vCPUs (AMD EPYC)."]}